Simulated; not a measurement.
{"formula": "LaInGaSn", "space_group": "Pmmm", "property": "electric field gradients and quadrupole couplings", "method": {"name": "r²SCAN", "program": "dft", "known_error": "In our tests on 74 crystals, 83 quadrupole couplings of various elements lay typically 10% from the measured ones, and within 25% four times in five, though small ones can be far off."}, "notes": ["The gradients are for atoms at rest. Vzz is the tensor's principal value of largest size. A coupling is the size of eQVzz/h, for the isotope's tabulated quadrupole moment Q (Stone, IAEA, INDC(NDS)-0833, 2021).", "Spin–orbit coupling is left out, which can move the gradients at and beside In and Sn. In our tests it moved some heavy elements' by next to nothing, and Bi's in Bi₂Se₃ by over half."], "caution": "Some of these results are doubtful; see the notes after them.", "structure": {"cell": {"a": 4.523, "b": 4.647, "c": 4.872}, "sites": [["La", "1a", 0, 0, 0], ["In", "1g", 0, 0.5, 0.5], ["Ga", "1f", 0.5, 0.5, 0], ["Sn", "1d", 0.5, 0, 0.5]], "relaxed_in": "r²SCAN", "starting_structure": "a calculated one from the Alexandria database"}, "values": {"sites": {"La": {"Vzz_1e21_V_per_m2": 3.18, "asymmetry": 0.16, "isotope": "139La", "quadrupole_coupling_size_MHz": 15.9, "highest_NQR_line_MHz": 3.39}, "In": {"Vzz_1e21_V_per_m2": 8.72, "asymmetry": 0.34, "isotope": "115In", "quadrupole_coupling_size_MHz": 163, "highest_NQR_line_MHz": 26.9}, "Ga": {"Vzz_1e21_V_per_m2": 6.95, "asymmetry": 0.46, "Vzz_axis": "along c", "isotope": "69Ga", "quadrupole_coupling_size_MHz": 28.7, "highest_NQR_line_MHz": 14.9}, "Sn": {"Vzz_1e21_V_per_m2": 17.4, "asymmetry": 0.05}}}, "ground_state": {"method": "r²SCAN", "program": "dft", "energy_above_hull_meV_per_atom": 70, "magnetic_order": "none"}, "notes_on_the_results": {"notes": ["By Löwdin's projections, Ga's p orbital along the axis of Vzz holds 0.52 electrons, and the two across it 0.68 each on average. These counts move charge from anions to cations, so they compare only between sites with like neighbours, and to about 0.03 electron. In our tests an imbalance of under 0.2 electron followed the gradient poorly.", "At La, In and Sn, a coarser mesh of k-points may change the gradient by up to a quarter, or by 0.04 × 10²¹ V/m² where it is small."]}, "run_times": {"this_property": ["r²SCAN single point with electric field gradients, 2 runs (4 atoms): 14 s (3,744 k-points) and 26 s (9,792 k-points) on 16 vCPUs (AMD EPYC).", "r²SCAN single point (4 atoms, 1,960 k-points): 33 s on 4 vCPUs (AMD EPYC).", "Together these used 13 vCPU-minutes."]}}